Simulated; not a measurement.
{"material": "amorphous La₂O₃", "defect": "Fe in place of La", "method": "These results are calculated by density functional theory, in the hybrid HSE06 unless a key names another functional. The film is modelled by 6 periodic cells, with no surface, which were chosen from 9 for a low energy and a wide gap. First the learned potential PET-MAD-S 1.6 quenched them from the melt at about 400 K/ps, with springs to keep hot anions from pairing. r²SCAN then aged each by keeping whichever of over 100 local disturbances lowered it, and r²SCAN+rVV10 relaxed it to zero stress. Plain r²SCAN then relaxed its atoms once more. Each site is a random La atom of a cell. The film only relaxes about the defect, and isn't melted or annealed with it, so an impurity that was there during growth may be bonded otherwise. Our plane-wave PAW DFT code relaxed each charge at fixed volume and spin, first in r²SCAN (500 eV) from distorted starts and from the neighbouring charges' structures, and then in HSE06 (450 eV) from the best of those, at Γ. Spin–orbit coupling and zero-point motion are left out. Charged cells have Kumagai and Oba's correction, and vertical levels that of Gake et al., both in our own code, with the film's dielectric constants from perturbation theory in r²SCAN, at Γ in one to three of its cells.", "known_error": "In our tests, mostly on vacancies, H and main-group guests in oxides and nitrides, a site's thermodynamic level in HSE06 moved by 0.05 eV in VASP at the same structures (root mean square), by 0.2 in a cell four times as large, and by 0.2 with 60% more starts, which moved a mean of six sites by 0.1. Most hardly moved, and a few by 1 eV or more. Those starts moved HSE06's vertical levels by 0.4 eV, and formation energies in both HSE06 and r²SCAN by 0.2, apart from two sites in Si₃N₄. Where we compared them, HSE06's gaps of such cells lay from about 1.5 eV under measured ones (SiO₂ and AlN) to about 1 over (Nb₂O₅), so whether a level near an edge is in a real film's gap isn't settled.", "check_against_measurements": "In HSE06, eleven vertical levels in amorphous oxides were 0.9 eV from measured absorption, photoemission and detrapping energies (root mean square), which misses our bar of 0.6, though an absorption also has the attraction that these leave out. The error in a change was 1.2 eV, against 2.1 for predicting none. HSE06's thermodynamic levels in two silicate glasses failed against redox potentials in melts: under 80% of pairs were in order, and changes were worse than predicting none. A melt compensates each charge and these cells don't, and the errors follow the defect's charge, by about 1 eV for each unit.", "definitions": "A level is the Fermi level at which two relaxed charges are equal in energy, whatever barrier lies between them. A vertical level keeps the atoms of its first charge, and has no attraction between electron and hole. Each method's edges are its own highest filled and lowest empty levels of the same cell with nothing added. They can be tail states, and they and the film's own traps can lie on the miscoordinated atoms that a fast quench leaves. U is the level at which a charge gains an electron less that at which it loses one. It is given only at sites where every carrier is on or beside the defect, and the spin on the Fe changes in both steps with no bond between anions made or broken, so its mean needn't be the difference of the mean levels. A carrier counts as spread if under about half of it lies in a sphere of 15 atoms' volume. So small a cell can't hold a shallow, hydrogen-like state. A state with no unpaired electron is spin-restricted. Each method has its own state of each charge, which is the lowest that it found, except that one with a spread carrier has to be 0.7 eV lower to count, and one with a carrier trapped elsewhere 0.5 eV. Charges that weren't tried can be lower, as the film itself can trap further carriers. A bond is any contact within 0.45 Å of the covalent radii's sum that no third atom bridges at over 80°. Formation energies have the Fermi level at the method's own valence edge, and exchange atoms with bcc Fe and double hcp La. They leave out what the glass itself gained, where undoing the defect shows a gain. If the Fe held all the change, its formal valence would be the charge plus 3. An atom's spin or share is that in its Voronoi cell.", "charges_tried": ["+1", "0", "−1", "−2"], "site": "3 of 6", "caution": "Some of these results are doubtful; see the notes after them.", "place_angstrom": [4.31, 4.54, 11.42], "bonds_of_the_La_that_was_there_in_r2scan": "O at 2.30, O at 2.33, O at 2.33, O at 2.35, O at 2.52, O at 2.74 Å", "the_host_cells_atoms_by_number_of_bonds_in_r2scan": {"La": {"5": 4, "6": 26, "7": 11, "8": 1}, "O": {"3": 3, "4": 49, "5": 10, "6": 1}}, "structure_before_relaxing_made_from_the_r2scan_host": {"lattice_angstrom": [[12.016, 0.162, -0.108], [0.164, 12.496, -0.089], [-0.107, -0.09, 12.37]], "positions_angstrom": {"La1": [8.09, 1.04, 2.44], "La2": [10.42, 8.41, 5.29], "La3": [-0.1, 2.39, 2.33], "La4": [3.98, 11.62, 10.92], "La5": [6.99, 3.82, 8.95], "La6": [6.84, 1.63, 11.67], "La7": [10.46, 0.33, 5.22], "La8": [6.87, 6.96, 11.58], "La9": [8.24, 8.17, 2.29], "La10": [6.95, 2.65, 5.37], "La11": [9.88, 7.03, 9.17], "La12": [1.73, 8.96, 7.64], "La13": [0.61, 5.46, 6.5], "La14": [4.09, 5.59, 7.23], "La15": [5.44, 10.59, 2.0], "La16": [10.5, 10.83, 1.85], "La17": [5.06, 8.24, 4.88], "La18": [2.74, 5.06, 3.24], "La19": [1.53, 2.1, 5.25], "La20": [10.28, 0.56, 11.14], "La21": [1.36, 2.12, 11.33], "La22": [0.82, 9.83, 11.17], "La23": [10.09, 4.97, 3.71], "La24": [1.81, 8.53, 3.94], "La25": [10.39, 3.1, 8.25], "La26": [7.29, 0.26, 8.06], "La27": [10.23, 10.38, 8.37], "La28": [7.69, 10.49, 11.68], "La29": [0.91, -0.04, 8.38], "La30": [6.61, 9.13, 8.41], "La31": [4.17, 1.62, 1.96], "La32": [3.94, 2.12, 8.11], "La33": [3.46, 7.8, 0.71], "La34": [1.84, 11.6, 1.88], "La35": [6.62, 4.45, 1.97], "La36": [7.77, 6.21, 6.21], "La37": [7.89, 10.69, 4.97], "La38": [4.38, 11.75, 5.57], "La39": [9.56, 4.2, 12.11], "La40": [11.58, 7.22, 1.03], "La41": [1.01, 6.06, 10.17], "O42": [9.82, 9.05, 0.65], "O43": [1.26, 7.61, 11.94], "O44": [11.86, 8.51, 9.18], "O45": [8.92, 2.59, 10.29], "O46": [5.72, 7.41, 7.06], "O47": [6.34, 10.86, 6.94], "O48": [0.58, 9.56, 2.28], "O49": [10.22, 6.06, 5.81], "O50": [6.15, 2.35, 3.12], "O51": [3.91, 8.79, 2.81], "O52": [0.32, 0.38, 3.64], "O53": [2.62, 3.73, 6.58], "O54": [11.26, 2.4, 12.38], "O55": [11.62, 11.53, 9.78], "O56": [3.37, 6.47, 4.98], "O57": [8.02, 0.51, 4.67], "O58": [4.53, 4.22, 9.1], "O59": [2.13, 6.62, 8.14], "O60": [2.72, 0.95, 9.76], "O61": [5.93, 1.59, 9.54], "O62": [8.09, 8.43, 10.17], "O63": [5.25, 2.86, 0.33], "O64": [6.81, 4.64, 11.18], "O65": [5.87, 10.48, 10.16], "O66": [5.72, 10.38, 4.26], "O67": [11.59, 5.16, 8.44], "O68": [8.32, 2.35, 7.31], "O69": [7.88, 10.73, 2.4], "O70": [11.08, 4.86, 1.6], "O71": [0.34, 4.13, 4.52], "O72": [11.8, 1.82, 9.55], "O73": [8.12, 6.11, 1.14], "O74": [1.67, 6.81, 2.33], "O75": [3.26, 9.58, 5.79], "O76": [7.74, 4.77, 4.2], "O77": [6.17, 4.46, 6.73], "O78": [0.59, 7.74, 5.82], "O79": [8.89, 12.37, 12.69], "O80": [10.71, 6.13, 11.22], "O81": [5.46, 1.21, 6.56], "O82": [3.86, 12.18, 3.16], "O83": [8.54, 5.4, 8.36], "O84": [1.99, 4.29, 11.29], "O85": [2.57, 0.61, 6.73], "O86": [9.27, 11.73, 6.82], "O87": [14.35, 10.63, 9.37], "O88": [2.57, 0.74, 0.43], "O89": [5.75, -0.14, 0.42], "O90": [3.02, 10.16, 12.54], "O91": [4.43, 5.47, 1.65], "O92": [7.6, 8.12, 4.58], "O93": [12.02, 11.83, 0.25], "O94": [8.65, 11.66, 9.81], "O95": [4.6, 6.82, 11.29], "O96": [10.21, 10.54, 4.2], "O97": [9.96, 2.22, 3.42], "O98": [6.44, 8.77, 0.72], "O99": [10.35, 7.37, 3.17], "O100": [0.09, 10.6, 7.09], "O101": [2.34, 2.74, 2.95], "O102": [8.15, 2.97, 0.99], "O103": [11.69, 1.76, 6.62], "O104": [8.92, 8.48, 7.31], "Fe105": [4.31, 4.54, 11.42]}}, "gap_in_hse06_ev": 4.67, "gap_in_r2scan_ev": 3.67, "levels": [{"charges": "+1/0", "above_valence_edge_in_hse06_ev": 0.79, "below_conduction_edge_in_hse06_ev": 3.87, "above_valence_edge_in_r2scan_ev": 0.65}, {"charges": "0/−1", "above_valence_edge_in_hse06_ev": 3.34, "below_conduction_edge_in_hse06_ev": 1.33, "above_valence_edge_in_r2scan_ev": 2.64}, {"charges": "−1/−2", "above_valence_edge_in_hse06_ev": 4.0, "below_conduction_edge_in_hse06_ev": 0.66, "above_valence_edge_in_r2scan_ev": 3.14}], "vertical_levels": [{"from_charge": "+1", "to_charge": "0", "above_valence_edge_in_hse06_ev": 2.79, "below_conduction_edge_in_hse06_ev": 1.88}, {"from_charge": "0", "to_charge": "−1", "above_valence_edge_in_hse06_ev": 4.63, "below_conduction_edge_in_hse06_ev": 0.03}, {"from_charge": "−1", "to_charge": "0", "above_valence_edge_in_hse06_ev": 1.9, "below_conduction_edge_in_hse06_ev": 2.76}, {"from_charge": "−2", "to_charge": "−1", "above_valence_edge_in_hse06_ev": 2.82, "below_conduction_edge_in_hse06_ev": 1.85}], "u_by_charge_in_hse06_ev": {"0": 2.54, "−1": 0.67}, "states_in_hse06": [{"charge": "+1", "unpaired_electrons": 4, "carriers": "on or beside the defect", "lowest_of_the_charges_tried_at_fermi_levels": "below 0.79 eV", "correction_included_in_hse06_ev": -0.06, "bonds_of_the_added_Fe": "O at 1.83, O at 1.84, O at 1.86, O at 1.91, O at 1.94 Å", "atoms_with_most_spin": [{"atom": "Fe105", "spin": 3.5}, {"atom": "O58", "spin": 0.18, "from_the_added_atom_angstrom": 1.9, "bonds": "Fe at 1.94, La at 2.41, La at 2.42, La at 2.54 Å"}, {"atom": "O95", "spin": 0.13, "from_the_added_atom_angstrom": 1.9, "bonds": "Fe at 1.86, La at 2.34, La at 2.43 Å"}], "other_minima": [{"uncorrected_energy_over_this_in_hse06_ev": 0.07, "unpaired_electrons": 6, "carriers": "some trapped elsewhere in the film"}, {"uncorrected_energy_over_this_in_hse06_ev": 0.13, "unpaired_electrons": 4}], "unpaired_electrons_tried_in_either_method": [0, 2, 4, 6], "starts": {"HSE06": 3, "r²SCAN": 17}, "largest_force_ev_per_angstrom": 0.011, "relaxed_positions_of_atoms_that_moved_over_0.15_angstrom": {"La1": [8.28, 1.27, 2.31], "La2": [10.27, 8.34, 5.24], "La3": [0.15, 2.43, 2.25], "La4": [4.07, 11.48, 10.74], "La6": [6.43, 1.8, 11.67], "La7": [10.63, 0.03, 5.36], "La8": [6.65, 6.82, 11.49], "La15": [5.34, 10.58, 1.88], "La18": [2.75, 5.1, 3.59], "La21": [1.62, 2.26, 11.33], "La30": [6.77, 9.09, 8.28], "La33": [3.49, 7.47, 0.9], "La35": [6.59, 4.57, 2.11], "La37": [7.82, 10.8, 4.79], "La39": [9.69, 4.15, 12.2], "O45": [9.0, 2.78, 10.27], "O56": [3.36, 6.6, 5.2], "O57": [8.23, 0.58, 4.54], "O62": [8.02, 8.33, 10.25], "O63": [4.43, 2.93, -0.2], "O64": [6.17, 4.38, 11.23], "O65": [5.94, 10.39, 10.06], "O69": [7.78, 10.52, 2.24], "O70": [11.23, 4.91, 1.62], "O72": [11.94, 1.88, 9.62], "O73": [8.0, 6.08, 0.91], "O80": [10.85, 6.08, 11.28], "O83": [8.3, 5.58, 8.52], "O84": [2.5, 4.41, 11.08], "O86": [9.2, 11.6, 6.76], "O88": [2.0, 1.23, 0.94], "O89": [5.54, -0.03, 0.31], "O90": [2.96, 10.41, 12.48], "O91": [4.51, 5.61, 2.17], "O95": [4.38, 6.28, 11.36], "O97": [10.02, 2.54, 3.02], "O98": [6.21, 8.58, 0.59], "O100": [0.06, 10.78, 7.01], "O101": [2.53, 2.81, 3.29], "O102": [7.92, 3.04, 0.81], "Fe105": [4.34, 4.43, 11.11]}}, {"charge": "0", "unpaired_electrons": 5, "carriers": "on or beside the defect", "lowest_of_the_charges_tried_at_fermi_levels": "above 0.79 eV and below 3.34 eV", "bonds_of_the_added_Fe": "O at 1.87, O at 1.88, O at 1.90, O at 1.91 Å", "atoms_with_most_spin": [{"atom": "Fe105", "spin": 4.16}, {"atom": "O95", "spin": 0.2, "from_the_added_atom_angstrom": 1.9, "bonds": "Fe at 1.87, La at 2.33, La at 2.39 Å"}, {"atom": "O84", "spin": 0.19, "from_the_added_atom_angstrom": 1.9, "bonds": "Fe at 1.88, La at 2.28, La at 2.41 Å"}, {"atom": "O58", "spin": 0.19, "from_the_added_atom_angstrom": 1.9, "bonds": "Fe at 1.90, La at 2.50, La at 2.52, La at 2.73 Å"}], "other_minima": [{"uncorrected_energy_over_this_in_hse06_ev": 0.59, "unpaired_electrons": 5}], "unpaired_electrons_tried_in_either_method": [1, 3, 5], "starts": {"HSE06": 3, "r²SCAN": 20}, "largest_force_ev_per_angstrom": 0.01, "relaxed_positions_of_atoms_that_moved_over_0.15_angstrom": {"La1": [8.32, 1.33, 2.4], "La2": [10.21, 8.3, 5.28], "La3": [0.19, 2.45, 2.21], "La4": [4.04, 11.51, 10.76], "La5": [7.16, 3.77, 9.03], "La6": [6.68, 1.63, 11.74], "La7": [10.65, -0.02, 5.39], "La8": [6.67, 6.84, 11.62], "La10": [6.96, 2.52, 5.44], "La11": [9.62, 6.73, 9.35], "La13": [0.6, 5.6, 6.58], "La14": [4.11, 5.59, 7.4], "La17": [5.01, 8.05, 4.67], "La18": [2.78, 5.19, 3.59], "La24": [1.68, 8.62, 4.04], "La28": [7.7, 10.36, 11.57], "La30": [6.7, 9.05, 8.23], "La33": [3.35, 7.86, 0.86], "La35": [6.51, 4.58, 2.23], "La36": [7.74, 6.04, 6.16], "La37": [7.83, 10.79, 4.83], "O45": [8.78, 2.48, 10.43], "O51": [3.7, 9.01, 2.81], "O53": [2.73, 3.73, 6.79], "O56": [3.07, 6.57, 5.35], "O57": [8.28, 0.57, 4.6], "O58": [4.77, 4.35, 9.5], "O59": [2.19, 6.72, 8.27], "O62": [7.89, 8.33, 10.22], "O63": [5.01, 3.32, 0.16], "O64": [8.04, 5.34, 10.59], "O68": [8.31, 2.19, 7.41], "O70": [11.24, 4.91, 1.61], "O71": [0.49, 4.22, 4.65], "O73": [7.88, 6.12, 1.14], "O76": [7.84, 4.6, 4.25], "O77": [6.11, 4.31, 6.84], "O78": [0.43, 7.87, 5.92], "O79": [8.67, 12.49, 12.6], "O80": [10.89, 6.09, 11.29], "O83": [8.75, 5.07, 7.98], "O84": [2.26, 4.32, 11.16], "O86": [9.21, 11.5, 6.78], "O88": [2.06, 1.22, 0.88], "O89": [5.4, 0.02, 0.36], "O91": [4.89, 6.1, 3.07], "O94": [8.72, 11.46, 9.75], "O95": [4.45, 6.19, 11.91], "O97": [10.13, 2.49, 3.08], "O98": [6.34, 8.84, 0.6], "O100": [0.06, 10.8, 7.02], "O101": [2.61, 2.9, 3.24], "O102": [7.93, 3.12, 0.9], "O104": [8.88, 8.27, 7.45], "Fe105": [4.12, 4.46, 11.28]}}, {"charge": "−1", "unpaired_electrons": 4, "carriers": "on or beside the defect", "lowest_of_the_charges_tried_at_fermi_levels": "above 3.34 eV and below 4.00 eV", "correction_included_in_hse06_ev": 0.16, "bonds_of_the_added_Fe": "O at 1.96, O at 2.00, O at 2.03, O at 2.04 Å", "atoms_with_most_spin": [{"atom": "Fe105", "spin": 3.65}], "other_minima": [{"uncorrected_energy_over_this_in_hse06_ev": 0.08, "unpaired_electrons": 4}], "unpaired_electrons_tried_in_either_method": [0, 2, 4], "starts": {"HSE06": 3, "r²SCAN": 18}, "largest_force_ev_per_angstrom": 0.047, "relaxed_positions_of_atoms_that_moved_over_0.15_angstrom": {"La1": [8.32, 1.4, 2.37], "La2": [10.21, 8.34, 5.25], "La3": [0.22, 2.49, 2.19], "La4": [4.01, 11.45, 10.77], "La5": [7.15, 3.89, 9.07], "La6": [6.6, 1.62, 11.72], "La7": [10.6, 0.02, 5.4], "La8": [6.61, 6.77, 11.46], "La11": [9.7, 6.78, 9.34], "La13": [0.59, 5.61, 6.59], "La14": [4.15, 5.69, 7.55], "La17": [5.04, 8.03, 4.72], "La18": [2.86, 5.16, 3.75], "La21": [1.47, 2.22, 11.24], "La24": [1.71, 8.6, 4.04], "La28": [7.67, 10.35, 11.57], "La30": [6.73, 9.08, 8.22], "La33": [3.46, 7.71, 0.92], "La35": [6.35, 4.62, 2.01], "La36": [7.75, 6.05, 6.14], "La37": [7.82, 10.79, 4.79], "O43": [1.41, 7.6, 12.0], "O51": [3.74, 8.93, 2.81], "O52": [0.42, 0.49, 3.74], "O53": [2.75, 3.76, 6.82], "O56": [3.05, 6.64, 5.44], "O57": [8.26, 0.58, 4.55], "O58": [5.23, 5.3, 9.77], "O59": [2.15, 6.75, 8.29], "O62": [7.94, 8.39, 10.19], "O63": [4.99, 3.09, 0.25], "O64": [8.2, 5.4, 10.61], "O65": [5.87, 10.45, 9.99], "O68": [8.32, 2.2, 7.34], "O69": [7.81, 10.57, 2.31], "O70": [11.28, 4.94, 1.62], "O71": [0.48, 4.22, 4.69], "O73": [7.89, 6.08, 1.07], "O74": [1.82, 6.77, 2.46], "O75": [3.1, 9.66, 5.78], "O76": [7.88, 4.59, 4.31], "O77": [6.03, 4.28, 6.94], "O78": [0.42, 7.88, 5.91], "O79": [8.76, 12.46, 12.67], "O80": [10.98, 6.1, 11.32], "O83": [8.75, 5.11, 7.96], "O84": [2.42, 4.22, 10.78], "O86": [9.17, 11.53, 6.79], "O88": [2.06, 1.23, 0.91], "O89": [5.47, -0.07, 0.31], "O90": [2.93, 10.3, 12.5], "O91": [4.99, 6.06, 3.35], "O95": [4.8, 5.88, 12.69], "O97": [10.14, 2.53, 3.02], "O98": [6.27, 8.82, 0.51], "O100": [0.0, 10.79, 7.05], "O101": [2.62, 2.89, 3.29], "O102": [7.9, 3.11, 0.79], "O104": [8.91, 8.31, 7.42]}}, {"charge": "−2", "unpaired_electrons": 3, "carriers": "on or beside the defect", "lowest_of_the_charges_tried_at_fermi_levels": "above 4.00 eV", "correction_included_in_hse06_ev": 0.4, "bonds_of_the_added_Fe": "O at 1.87, O at 1.92, O at 2.02 Å", "atoms_with_most_spin": [{"atom": "Fe105", "spin": 3.19}, {"atom": "La5", "spin": -0.1, "from_the_added_atom_angstrom": 4.0, "bonds": "O at 2.29, O at 2.39, O at 2.42, O at 2.43, O at 2.52, O at 2.54 Å"}], "other_minima": [{"uncorrected_energy_over_this_in_hse06_ev": -0.08, "unpaired_electrons": 5, "carriers": "some trapped elsewhere in the film"}, {"uncorrected_energy_over_this_in_hse06_ev": 0.04, "unpaired_electrons": 5, "carriers": "some trapped elsewhere in the film"}, {"uncorrected_energy_over_this_in_hse06_ev": 0.05, "unpaired_electrons": 3, "carriers": "some trapped elsewhere in the film"}], "unpaired_electrons_tried_in_either_method": [1, 3, 5], "starts": {"HSE06": 4, "r²SCAN": 25}, "largest_force_ev_per_angstrom": 0.044, "relaxed_positions_of_atoms_that_moved_over_0.15_angstrom": {"La1": [8.32, 1.37, 2.4], "La2": [10.23, 8.35, 5.24], "La3": [0.21, 2.54, 2.19], "La4": [4.06, 11.58, 10.66], "La5": [7.2, 3.71, 9.08], "La6": [6.68, 1.54, 11.71], "La7": [10.54, -0.07, 5.47], "La8": [6.46, 6.85, 11.3], "La9": [8.21, 8.09, 2.1], "La10": [6.96, 2.52, 5.46], "La11": [9.63, 6.72, 9.34], "La14": [4.21, 5.92, 7.58], "La15": [5.35, 10.59, 1.85], "La17": [5.08, 8.0, 4.56], "La18": [2.82, 5.1, 3.9], "La21": [1.44, 2.29, 11.23], "La26": [7.16, -0.01, 8.13], "La27": [10.22, 10.23, 8.49], "La28": [7.7, 10.39, 11.53], "La30": [6.57, 8.88, 8.28], "La32": [4.03, 2.2, 7.94], "La33": [3.48, 7.4, 1.03], "La35": [6.39, 4.58, 1.97], "La36": [7.85, 6.08, 6.14], "La37": [7.77, 10.72, 4.77], "La38": [4.32, 11.62, 5.51], "O43": [1.44, 7.6, 12.04], "O46": [5.85, 7.26, 6.6], "O47": [6.19, 10.74, 6.8], "O51": [3.72, 8.92, 2.68], "O56": [3.19, 6.69, 5.46], "O57": [8.27, 0.56, 4.6], "O58": [5.32, 7.19, 9.32], "O63": [5.13, 3.01, 0.3], "O64": [8.07, 5.39, 10.58], "O65": [6.03, 10.7, 9.88], "O66": [5.63, 10.27, 4.11], "O68": [8.27, 2.11, 7.42], "O69": [7.82, 10.58, 2.28], "O70": [11.28, 4.96, 1.58], "O73": [8.05, 5.96, 1.2], "O74": [1.8, 6.69, 2.52], "O75": [3.0, 9.69, 5.72], "O76": [7.82, 4.57, 4.36], "O77": [5.79, 4.07, 7.18], "O78": [0.44, 7.84, 5.86], "O80": [10.93, 6.13, 11.3], "O81": [5.45, 1.06, 6.5], "O83": [8.74, 4.99, 7.96], "O84": [2.37, 4.39, 10.89], "O86": [9.1, 11.37, 6.8], "O88": [2.06, 1.34, 0.9], "O89": [5.52, -0.1, 0.29], "O90": [2.91, 10.55, 12.4], "O91": [4.82, 6.08, 3.1], "O92": [7.75, 8.14, 4.44], "O95": [4.87, 5.74, 12.6], "O97": [10.11, 2.59, 2.98], "O98": [6.29, 8.79, 0.47], "O100": [-0.05, 10.75, 7.06], "O101": [2.66, 2.87, 3.33], "O102": [7.92, 3.05, 0.8], "O104": [8.89, 8.14, 7.4], "Fe105": [4.1, 4.18, 11.57]}}], "notes_on_the_results": {"caution": ["This cell began to crystallise in the search, at one charge or more, by the strength of its Bragg reflections. So its levels and bonds needn't be an amorphous film's, and its searched states are given no formation energy."]}}